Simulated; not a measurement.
{"formula": "YZr4Rh5", "space_group": "P4/mmm", "property": "Bader charges", "method": {"name": "r²SCAN, with Bader's analysis of the density", "program": "our DFT code", "known_error": "In our tests on over 100 crystals, our DFT code's and VASP's mean charges of an element differed by 0.01 e in the median, and by about 0.3 e at most, in perchlorates, where our DFT code's match a calculation with all the electrons."}, "notes": ["Sites are numbered by element in the order of the structure's list, and are given only where an element's atoms differ by 0.05 e or more.", "A Bader charge is not an oxidation state: in a salt it's usually smaller, and in an alloy it also counts how the atoms share the space.", "Our own script averages the atoms' charges, and gives any maximum of the density on a bond between two like atoms of a non-metal or metalloid to those atoms.", "Electrons between the atoms, as in an electride, count as an atom's unless the density has a maximum there."], "structure": {"cell": {"a": 3.28, "c": 16.949}, "sites": [["Y", "1a", 0, 0, 0], ["Zr", "2g", 0, 0, 0.2078], ["Zr", "2g", 0, 0, 0.4036], ["Rh", "1d", 0.5, 0.5, 0.5], ["Rh", "2h", 0.5, 0.5, 0.1208], ["Rh", "2h", 0.5, 0.5, 0.3084]], "relaxed_in": "r²SCAN", "starting_structure": "a calculated one from the Alexandria database"}, "values": {"mean_charges_e": {"Y": 1.6, "Zr": 1.6, "Rh": -1.6}, "charges_of_unlike_sites_e": {"Rh1": -1.58, "Rh2": -1.67, "Rh3": -1.54}, "mean_basin_volumes_Å3": {"Y": 15.5, "Zr": 13.4, "Rh": 22.7}}, "ground_state": {"method": "r²SCAN", "program": "our DFT code", "energy_above_hull_meV_per_atom": 45, "magnetic_order": "none"}, "run_times": {"this_property": ["Our DFT code, r²SCAN single point with Bader charges (10 atoms, 484 k-points): 24 s on 4 vCPUs (AMD EPYC)."]}}